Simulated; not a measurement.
{"formula": "Zr6CoP2", "space_group": "P-62m", "property": "relaxed structure and formation energy", "method": {"name": "r²SCAN", "program": "dft", "known_error": "On compounds other than oxides and halides in our tests, it missed measured formation enthalpies by 0.06 eV per atom and volumes by 1.6% on average. Its competing phases and elements may have used any of our builds. Put on one zero, their energies agreed within 0.13 meV per atom in nine of ten, but about one magnetic run in fifty ended in another state."}, "notes": ["A learned potential took the relaxation's first steps, and DFT finished it. No distortion of lower symmetry was looked for, except any that an order of spins or orbitals brings, so the crystal may be unstable against one.", "The hull is built from a list of measured and predicted phases of these elements, in the same method. Most of those were relaxed by a learned potential and then loosely by DFT, which in a few left the potential's cell as it was.", "In our tests the cohesive energies of 22 transition metals missed by 0.4 eV per atom on average, and a compound carries its elements' errors in proportion.", "The states at the Fermi level are averaged over about 0.1 eV.", "A label such as Zr1 counts that element's sites, in the structure's order.", "The formation energy is relative to ω-Zr (lower in r²SCAN than its usual form), ferromagnetic fcc Co (lower in r²SCAN than its usual form) and black P (measured enthalpies usually start from red P or else from white P, which lies higher).", "Our list of phases has no other structure of this formula, so none was compared.", "r²SCAN puts the magnetic metals Cr, Fe and Co too low in energy beside many of their compounds, so one that has been made can seem unstable, most of all where that element is among its competing phases. In our tests, the formation energies of CoSb, Co₂P, Zr₂Co, HfCo₂, FeGe, FeSi and Cr₃Si lay about 0.1 to 0.2 eV per atom above measured ones, but those of Pt's alloys with Cr or Fe (CrPt₃, FePt, FePt₃ and Fe₃Pt) lay about as far below."], "values": {"formation_energy_eV_per_atom": -0.84, "energy_above_hull_meV_per_atom": 49, "cohesive_energy_eV_per_atom": 5.91, "band_gap_eV": 0.0, "states_at_fermi_level_per_eV_per_atom": 0.9, "unenhanced_sommerfeld_coefficient_mJ_per_K2_per_mol_of_atoms": 2.13, "density_g_per_cm3": 6.65, "volume_Å3_per_atom": 18.54, "magnetic_order": "none", "dimensions_of_bonding": 3, "is_polar": false, "nearest_neighbours_Å": {"Zr–Co": 2.56, "Zr–P": 2.81}, "neighbours": {"Zr1": "4 P at 2.84 Å, 8 Zr (2 at 3.03, 4 at 3.22 and 2 at 3.56 Å) and 1 Co at 3.08 Å", "Zr2": "2 Co at 2.56 Å, 2 P at 2.81 Å and 10 Zr at 3.03 to 3.56 Å", "Co": "9 Zr (6 at 2.56 and 3 at 3.08 Å)", "P": "9 Zr (3 at 2.81 and 6 at 2.84 Å)"}, "shortest_distances_of_other_pairs_Å": {"Co–Co": 3.56}, "lowest_mixture_of_other_formulas": [{"formula": "Zr3P", "space_group": "P4_2/n", "share_of_atoms": 0.533, "formation_energy_eV_per_atom": -0.944, "structure_is_from": "the Materials Project"}, {"formula": "Zr7P4", "space_group": "C2/m", "share_of_atoms": 0.244, "formation_energy_eV_per_atom": -1.286, "structure_is_from": "the Materials Project"}, {"formula": "ZrCo", "space_group": "Pm-3m", "share_of_atoms": 0.222, "formation_energy_eV_per_atom": -0.318, "structure_is_from": "the Materials Project"}], "energy_above_that_mixture_meV_per_atom": 49}, "structure": {"cell": {"a": 7.36, "c": 3.557}, "sites": [["Zr", "3f", 0.4179, 0, 0], ["Zr", "3g", 0.7504, 0, 0.5], ["Co", "1a", 0, 0, 0], ["P", "2d", "1/3", "2/3", 0.5]], "relaxed_in": "r²SCAN", "before_relaxation": {"source": "a calculated one from the Alexandria database", "space_group": "P-62m", "cell": {"a": 7.369, "c": 3.574}, "sites": [["Zr", "3f", 0.4179, 0, 0], ["Zr", "3g", 0.7489, 0, 0.5], ["Co", "1a", 0, 0, 0], ["P", "2d", "1/3", "2/3", 0.5]]}}, "notes_on_the_results": {"notes": ["Through its 4 P, Zr1 shares edges with 8 Zr, and corners with 16 Zr (Zr–P–Zr 69 to 141°). Through its 2 P, Zr2 shares edges with 2 Zr, and corners with 12 Zr (Zr–P–Zr 69 to 141°). That count leaves out Co.", "The relaxed crystal is itself among the listed phases, one built by analogy with a form of Zr₆CoAs₂.", "No lower state came from starting with parallel or opposed spins."]}, "run_times": {"relaxation_and_ground_state": ["The learned potential PET-OMat, first guess at the structure, which DFT may not use (9 atoms): 11 s on 4 vCPUs (AMD EPYC).", "r²SCAN single point, 8 runs: from 9 s (9 atoms, 250 k-points, light settings) to 43 s (18 atoms, 5×5×5 k-mesh, spin-polarised, light settings) on 4 vCPUs (AMD EPYC), summing to 2.6 min.", "r²SCAN single point, 2 runs (18 atoms, 180 k-points, spin-polarised, light settings): 31 to 35 s each on 16 vCPUs (AMD EPYC).", "r²SCAN relaxation (9 atoms, 275 k-points, 6 steps): 20 s on 4 vCPUs (AMD EPYC).", "r²SCAN single point with band energies (9 atoms, 297 k-points, bands at 132 k-points): 11 s on 16 vCPUs (AMD EPYC).", "Together these used 33 vCPU-minutes."]}}